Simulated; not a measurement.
{"formula": "Mo3S4", "space_group": "R-3", "property": "core-level binding energy in X-ray photoemission", "of": {"line": "S 2p3/2"}, "method": {"name": "HSE06 without the valence electrons' spin–orbit coupling, with a core electron lifted to the Fermi level on one atom in a supercell of 28 atoms, and the valence electrons relaxed (ΔSCF)", "program": "dft", "known_error": "In our tests without moments, this calculation in HSE06 missed 25 measured lines of B to Ti by 0.45 eV on average, mostly on the low side."}, "notes": ["The sites of S are numbered as the structure lists them, and a value without a site is the mean over its atoms.", "The energies are the calculation's own, with no measured line to set their scale. In the supercell, the DFT code's search for a lower state of the electrons was off. Satellites, vibrations and surfaces are left out."], "caution": "The crystal's structure or ground state is in some doubt; see the notes after the results.", "values": {"binding_energy_from_the_fermi_level_eV": 161.22, "binding_energy_from_the_fermi_level_by_site_eV": {"S1": 160.63, "S2": 161.41}, "counted_from": "the Fermi level"}, "structure": {"cell": {"a": 9.243, "c": 10.955}, "sites": [["Mo", "18f", 0.0137, 0.1743, 0.3896], ["S", "6c", 0, 0, 0.2206], ["S", "18f", 0.019, 0.3785, 0.2476]], "relaxed_in": "r²SCAN", "starting_structure": "a measured one from the Crystallography Open Database"}, "ground_state": {"method": "r²SCAN", "program": "dft", "energy_above_hull_meV_per_atom": 51, "magnetic_order": "none"}, "notes_on_the_results": {"notes": ["The same calculation in plain r²SCAN gives a mean of 163.26 eV. Part of that difference is the core's own, and alike in all of the element's crystals.", "The remaining notes are on the crystal's structure and ground state.", "Only estimates put some other structures of this formula higher, so one may still be lower. They rest on stored DFT results in the DFT code's r²SCAN+rVV10, shifted by a fit to the scale of the DFT code's r²SCAN. Only the shift depends on structures that a learned potential relaxed."]}, "run_times": {"this_property": ["HSE06 single point (14 atoms, 100 k-points): 1.7 min on 16 vCPUs (AMD EPYC).", "HSE06 ΔSCF core-level binding energy from a ground state and a spin-polarised core-hole run (28 atoms, 50 k-points): 31 min on 16 vCPUs (AMD EPYC).", "HSE06 ΔSCF core-level binding energy from a ground state and a spin-polarised core-hole run (28 atoms, 50 k-points): 46 min on 32 vCPUs (Intel Xeon).", "r²SCAN single point (14 atoms, 100 k-points): 12 s on 4 vCPUs (Intel Xeon).", "r²SCAN ΔSCF core-level binding energy from a ground state and a spin-polarised core-hole run, 2 runs (28 atoms, 50 k-points): 39 s to 2.0 min each on 16 vCPUs (AMD EPYC).", "Together these used 34 vCPU-hours."]}}